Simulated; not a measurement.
{"formula": "Cu2NiF8", "space_group": "P2_1/c", "property": "effective masses", "method": {"name": "r²SCAN+U without spin–orbit coupling or phonons, as the bare bands' conductivity masses, averaged over each edge's carriers at 300 K", "program": "The DFT code and BoltzTraP2 26.3.1"}, "notes": ["A carrier's mass is the harmonic mean over directions.", "The distance to the next band is the least at one k-point, among the states within 0.1 eV of the edge.", "The moments are held in their order, which a real crystal may have lost at 300 K. Another order, even of nearly the same energy, can halve or double a heavy mass.", "These masses can depend strongly on the U, and with the same U two codes differed by a quarter in one of our tests. Real carriers in such a crystal may hop as small polarons, which are left out.", "Coordinates of k are in the reciprocal axes of the conventional cell.", "The remaining notes are on the crystal's structure and ground state.", "In our tests on five chlorides and bromides, the gap in r²SCAN with a U was up to 1.5 eV too narrow. We have tested no fluoride, whose gap may be several eV too narrow.", "r²SCAN+U can choose the wrong magnetic order, or give one to a crystal that really has none."], "caution": "Some of these results are doubtful; see the notes after them.", "structure": {"cell": {"a": 5.248, "b": 4.923, "c": 10.528, "beta": 108.73}, "sites": [["Cu", "4e", 0.3701, 0.2422, 0.3151], ["Ni", "2a", 0, 0, 0], ["F", "4e", 0.0806, 0.2012, 0.1725], ["F", "4e", 0.1672, 0.219, 0.4209], ["F", "4e", 0.3404, 0.7113, 0.543], ["F", "4e", 0.4289, 0.7521, 0.2892]], "relaxed_in": "r²SCAN+U (U = 2.4 eV on Ni)", "starting_structure": "a guess, made by putting other elements into another crystal's structure, and relaxing or resizing it with learned potentials"}, "values": {"electron_mass_mₑ": 2.0, "electron_masses_by_direction_mₑ": {"at 29° from [101]": 1.1, "at 9° from [10−1]": 1.9, "along b": 39}, "electron_density_of_states_mass_mₑ": 3.8, "effective_density_of_conduction_states_at_300_K_per_cm3": 1.9e+20, "conduction_bottom_at": "zone-boundary point k = (0.5, 0, 0)", "distance_to_the_next_conduction_band_of_its_spin_eV": 0.01, "hole_mass_mₑ": 4.7, "hole_masses_by_direction_mₑ": {"along b": 2.0, "at 13° from a": 9.8, "at 13° from the normal to the ab plane": 44}, "hole_density_of_states_mass_mₑ": 7.1, "effective_density_of_valence_states_at_300_K_per_cm3": 4.8e+20, "valence_top_at": "zone-boundary point k = (0, 0.5, 0.5)", "distance_to_the_next_valence_band_of_its_spin_eV": 0.01}, "ground_state": {"method": "r²SCAN+U", "program": "dft", "energy_above_hull_meV_per_atom": 95, "magnetic_order": "antiferromagnetic", "kind_of_order_is_decided_in_this_method": false}, "notes_on_the_results": {"notes": ["HSE06 puts the valence top at zone-boundary point k = (0.5, 0, 0), so the holes' masses may differ from these.", "The gap of these bands, 0.94 eV, is well under HSE06's, 2.22, but HSE06 can overstate the gaps of such compounds, so either may be the nearer.", "The remaining notes are on the crystal's structure and ground state.", "The crystal's relaxation moved far from the starting structure.", "The magnetic order is undecided, since the lowest states are too close to rank with confidence."], "on_the_method": {"known_error": "We have no test on magnets or on bands as narrow as its holes', whose masses depend strongly on the functional and the U, and whose real carriers often hop as small polarons."}}, "run_times": {"this_property": ["r²SCAN+U single point with band energies, 5 runs (22 atoms, 144 k-points, spin-polarised): from 52 s (bands at 99 k-points) to 61 s (bands at 320 k-points) on 16 vCPUs (AMD EPYC), summing to 4.8 min.", "BoltzTraP2, band interpolation and Boltzmann transport (22 atoms, 22 bands, 615 irreducible k-points): 15 s on 4 vCPUs (Intel Xeon).", "Together these used 78 vCPU-minutes."]}}